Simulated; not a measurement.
{"formula": "BaW16O42(P2O7)2", "space_group": "C2/m", "property": "band gap", "method": {"name": "HSE06, without phonons or spin–orbit coupling", "program": "dft", "known_error": "In our tests HSE06 closed several narrow gaps, of up to 0.3 eV, and an optical one of 0.75 eV. A zero can also be false where the real crystal has a lower symmetry."}, "notes": ["No moments were allowed, so a gap that needs them would be missed.", "The calculation keeps the crystal's symmetry, so it could miss a gap that needs orbitals or charges to order, or atoms to pair."], "caution": "The crystal's structure or ground state is in some doubt; see the notes after the results.", "structure": {"cell": {"a": 17.152, "b": 7.515, "c": 17.955, "beta": 114.68}, "sites": [["Ba", "2a", 0, 0, 0], ["W", "8j", 0.1032, 0.2535, 0.8566], ["W", "8j", 0.1129, 0.2492, 0.6499], ["W", "8j", 0.1293, 0.2491, 0.4494], ["W", "8j", 0.1423, 0.2507, 0.2436], ["P", "8j", 0.1698, 0.2982, 0.0642], ["O", "4f", 0.25, 0.25, 0.5], ["O", "4i", 0.1001, 0, 0.8569], ["O", "4i", 0.1223, 0, 0.2335], ["O", "4i", 0.1254, 0, 0.6677], ["O", "4i", 0.1288, 0, 0.437], ["O", "4i", 0.358, 0, 0.9417], ["O", "4i", 0.3597, 0, 0.7778], ["O", "4i", 0.373, 0, 0.1162], ["O", "4i", 0.375, 0, 0.5477], ["O", "4i", 0.3829, 0, 0.353], ["O", "8j", 0.0043, 0.2431, 0.3972], ["O", "8j", 0.0102, 0.2709, 0.1766], ["O", "8j", 0.108, 0.2714, 0.76], ["O", "8j", 0.1168, 0.2205, 0.9791], ["O", "8j", 0.1244, 0.2296, 0.552], ["O", "8j", 0.1309, 0.2712, 0.3377], ["O", "8j", 0.1365, 0.2123, 0.1217], ["O", "8j", 0.2357, 0.2147, 0.9112], ["O", "8j", 0.243, 0.2632, 0.7133]], "relaxed_in": "r²SCAN+U (U = 3 eV on W)", "starting_structure": "a measured one from the Crystallography Open Database"}, "values": {"band_gap_eV": 0.0, "band_gap_with_spin_orbit_eV": null}, "ground_state": {"method": "r²SCAN+U", "program": "dft", "energy_above_hull_meV_per_atom": 5, "band_gap_eV": 0.0, "band_gap_with_spin_orbit_eV": 0.0, "magnetic_order": "none"}, "notes_on_the_results": {"notes": ["HSE06 with spin–orbit coupling wasn't run, since it would probably need more memory than a run is given here.", "The remaining notes are on the crystal's structure and ground state.", "The ground state's Fermi level lies about 0.7 eV above a gap of about 1.6 eV, with 6 electrons between them for every 77 atoms.", "The crystal comes out as a metal with its U, which suits insulators: a U favours moments, and an order of charges or orbitals that would open a gap can be missed."]}, "run_times": {"this_property": ["HSE06 single point with band energies (77 atoms, 5 k-points, bands at 11 k-points): 1.7 min on 32 vCPUs (Intel Xeon).", "HSE06 single point (77 atoms, 5 k-points): 44 s on 32 vCPUs (Intel Xeon).", "Together these used 77 vCPU-minutes."]}}